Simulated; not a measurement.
{"formula": "C13H19ClO4", "space_group": "P2_1", "property": "orbital make-up of the electronic states", "method": {"name": "r²SCAN+rVV10, with Löwdin's projections of the states", "program": "our DFT code", "known_error": "In our tests on 61 crystals, our DFT code and VASP agreed within 0.05 eV on a centre and 1 point on a share nine times in ten, but another choice of orbitals often changes a share by 10 to 60% of itself, and typically moves a centre by 0.1 eV, or by 0.3 for an early metal's d and 0.7 for a metal's p."}, "notes": ["Our DFT code projects the states on free atoms' orbitals, made orthogonal by Löwdin's method, and our own script averages over energy, so counts and shares are approximate.", "A shell's centre is the mean energy of the middle 80% of its filled states, over all its element's atoms, and its marks are the means around their 10% and 90% points. Its count includes its share of the bonds, so a formally empty shell has one too.", "What a shell has below the lowest energy that is counted, as in the 2s bands of N, O and F, is left out, so its count can be short.", "Energies are from the valence-band top, and states are counted down to −12 eV. A shell may have gaps between its marks, so its centre is a mean and needn't be a level. Weight in a distant band can pull a mark far out, and the centre too.", "The shares of the highest filled and the lowest empty state are means over any states that are degenerate with them. Those within 0.3 eV can differ, since a flatter band nearby can outweigh that state.", "The rest of the states lies in shells that aren't named, such as most elements' outer s, or in no orbital, as between the atoms.", "The remaining notes are on the crystal's structure and ground state.", "In a crystal of molecules, the gap in r²SCAN+rVV10 was typically 35 to 45% narrower than by G₀W₀ in our tests."], "values": {"filled_shells": {"C 2p": {"electrons_per_atom": 2.8, "centre_eV": -4.67, "lower_mark_eV": -8.5, "upper_mark_eV": -1.5}, "H 1s": {"electrons_per_atom": 0.7, "centre_eV": -4.78, "lower_mark_eV": -9.9, "upper_mark_eV": -2.0}, "O 2p": {"electrons_per_atom": 4.5, "centre_eV": -3.31, "lower_mark_eV": -8.5, "upper_mark_eV": -0.3}, "Cl 3p": {"electrons_per_atom": 5.2, "centre_eV": -2.17, "lower_mark_eV": -5.3, "upper_mark_eV": -1.1}}, "shares_within_0.3_eV_of_the_valence_band_top_percent": {"O 2p": 52, "C 2p": 33, "H 1s": 9, "Cl 3p": 3, "the rest": 3}, "shares_within_0.3_eV_of_the_conduction_band_bottom_percent": {"C 2p": 70, "H 1s": 12, "Cl 3p": 3, "O 2p": 2, "the rest": 11}, "shares_of_the_highest_filled_state_percent": {"O 2p": 54, "C 2p": 32, "H 1s": 7, "Cl 3p": 4, "the rest": 4}, "shares_of_the_lowest_empty_state_percent": {"C 2p": 67, "H 1s": 15, "O 2p": 2, "Cl 3p": 2, "the rest": 14}}, "structure": {"cell": {"a": 5.385, "b": 9.364, "c": 12.711, "beta": 90.83}, "sites": [["C", "2a", 0.0105, 0, 0.2386], ["C", "2a", 0.0292, 0.4098, 0.8565], ["C", "2a", 0.0371, 0.9109, 0.3386], ["C", "2a", 0.1617, 0.2899, 0.8524], ["C", "2a", 0.1826, 0.3851, 0.4209], ["C", "2a", 0.1701, 0.2994, 0.6521], ["C", "2a", 0.2195, 0.2022, 0.9481], ["C", "2a", 0.229, 0.4642, 0.5234], ["C", "2a", 0.2591, 0.8549, 0.8181], ["C", "2a", 0.2789, 0.2367, 0.7536], ["C", "2a", 0.334, 0.0083, 0.8375], ["C", "2a", 0.3772, 0.5993, 0.5095], ["C", "2a", 0.3876, 0.5239, 0.1435], ["H", "2a", 0.0469, 0.9467, 0.0695], ["H", "2a", 0.0986, 0.2806, 0.4341], ["H", "2a", 0.0578, 0.448, 0.3709], ["H", "2a", 0.0917, 0.2257, 1.0116], ["H", "2a", 0.1037, 0.2097, 0.6037], ["H", "2a", 0.0579, 0.8474, 0.8098], ["H", "2a", 0.1379, 0.5782, 0.7517], ["H", "2a", 0.2216, 0.8624, 0.3408], ["H", "2a", 0.358, 0.3697, 0.3805], ["H", "2a", 0.2883, 0.4838, 0.2115], ["H", "2a", 0.2906, 0.6677, 0.4501], ["H", "2a", 0.3215, 0.7879, 0.8835], ["H", "2a", 0.3316, 0.462, 0.0744], ["H", "2a", 0.3282, 0.6338, 0.1305], ["H", "2a", 0.344, 0.8168, 0.746], ["H", "2a", 0.4083, 0.2259, 0.9773], ["H", "2a", 0.3904, 0.6572, 0.5837], ["H", "2a", 0.4774, 0.2649, 0.7557], ["H", "2a", 0.4356, 0.0726, 0.5157], ["O", "2a", -0.0085, 0.4959, 0.5702], ["O", "2a", 0.1961, 0.0536, 0.9263], ["O", "2a", 0.2529, 0.0847, 0.7462], ["O", "2a", 0.3559, 0.3773, 0.5986], ["Cl", "2a", 0.2884, 0.1074, 0.2222]], "relaxed_in": "r²SCAN+rVV10", "starting_structure": "a measured one from the Crystallography Open Database"}, "ground_state": {"method": "r²SCAN+rVV10", "program": "our DFT code", "energy_above_hull_meV_per_atom": 201, "magnetic_order": "none"}, "notes_on_the_results": {"notes": ["The remaining notes are on the crystal's structure and ground state.", "Its volume ends 7% smaller than in the measured structure from which it began. The calculation leaves out thermal and zero-point expansion."]}, "run_times": {"this_property": ["Our DFT code, r²SCAN+rVV10 single point with density of states (74 atoms, 45 k-points, 330-point k-mesh for the density of states): 3.2 min on 16 vCPUs (AMD EPYC)."]}}